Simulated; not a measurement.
{"formula": "Au2TiAl", "space_group": "Fm-3m", "property": "relaxed structure and formation energy", "method": {"name": "r²SCAN", "program": "our DFT code", "known_error": "On alloys and other crystals with few anions or none in our tests, it missed measured formation enthalpies by 0.05 eV per atom and volumes by 1.5% on average. Its competing phases and elements may have used one too. Put on one zero, their energies agreed within 0.13 meV per atom in nine of ten, but about one magnetic run in fifty ended in another state."}, "notes": ["A learned potential took the relaxation's first steps, and DFT finished it. No distortion of lower symmetry was looked for, except any that an order of spins or orbitals brings, so the crystal may be unstable against one.", "The values with spin–orbit coupling rest on a further run, with no atom moved. All the others leave it out. In our tests on six compounds, our DFT code and VASP differed by 0.01 eV per atom on average in the coupling's effect on the formation energy.", "The hull is built from a list of measured and predicted phases of these elements, in the same method. Most of those were relaxed by a learned potential and then loosely by DFT, which in a few left the potential's cell as it was.", "In our tests the cohesive energies of 22 transition metals missed by 0.4 eV per atom on average, and a compound carries its elements' errors in proportion.", "The states at the Fermi level are averaged over about 0.1 eV.", "The formation energy is relative to fcc Au, ω-Ti (lower in r²SCAN than its usual form) and fcc Al.", "Our list of phases has no other structure of this formula, so none was compared."], "structure": {"cell": {"a": 6.412}, "sites": [["Au", "8c", 0.25, 0.25, 0.25], ["Ti", "4a", 0, 0, 0], ["Al", "4b", 0.5, 0.5, 0.5]], "relaxed_in": "r²SCAN", "before_relaxation": {"source": "a calculated one from the Materials Project", "space_group": "Fm-3m", "cell": {"a": 6.412}, "sites": [["Au", "8c", 0.25, 0.25, 0.25], ["Ti", "4a", 0, 0, 0], ["Al", "4b", 0.5, 0.5, 0.5]]}}, "values": {"formation_energy_eV_per_atom": -0.463, "energy_above_hull_meV_per_atom": 38, "cohesive_energy_eV_per_atom": 4.24, "band_gap_eV": 0.0, "states_at_fermi_level_per_eV_per_atom": 0.45, "unenhanced_sommerfeld_coefficient_mJ_per_K2_per_mol_of_atoms": 1.06, "density_g_per_cm3": 11.81, "volume_Å3_per_atom": 16.47, "magnetic_order": "none", "formation_energy_with_spin_orbit_eV_per_atom": -0.493, "band_gap_with_spin_orbit_eV": 0.0, "states_at_fermi_level_with_spin_orbit_per_eV_per_atom": 0.44, "dimensions_of_bonding": 3, "is_polar": false, "nearest_neighbours_Å": {"Au–Al": 2.78, "Au–Ti": 2.78}, "neighbours": {"Au": "4 Al at 2.78 Å, 4 Ti at 2.78 Å and 6 Au at 3.21 Å", "Ti": "8 Au at 2.78 Å and 6 Al at 3.21 Å", "Al": "8 Au at 2.78 Å and 6 Ti at 3.21 Å"}, "lowest_mixture_of_other_formulas": [{"formula": "TiAu2", "space_group": "I4/mmm", "share_of_atoms": 0.5, "formation_energy_eV_per_atom": -0.484, "structure_is_from": "the Materials Project"}, {"formula": "AuAl2", "space_group": "Fm-3m", "share_of_atoms": 0.25, "formation_energy_eV_per_atom": -0.483, "structure_is_from": "the Materials Project"}, {"formula": "TiAuAl", "space_group": "P6_3/mmc", "share_of_atoms": 0.25, "formation_energy_eV_per_atom": -0.555, "structure_is_from": "the Materials Project"}], "energy_above_that_mixture_meV_per_atom": 38}, "notes_on_the_results": {"notes": ["The relaxed crystal is itself among the listed phases, one from the Materials Project, and the Materials Project or the COD lists a sample in its space group.", "No lower state came from starting with parallel or opposed spins. The first, coarse run had moments, which died in the relaxation."]}, "run_times": {"relaxation_and_ground_state": ["Our DFT code, r²SCAN single point, 7 runs: from 3 s (4 atoms, 5×5×5 k-mesh, spin-polarised) to 8 s (8 atoms, 256 k-points, spin-polarised, light settings) on 4 vCPUs (AMD EPYC), summing to 30 s.", "Our DFT code, r²SCAN relaxation, 3 runs (4 atoms): from 5 s (15×15×15 k-mesh, 2 steps) to 11 s (8×8×8 k-mesh, spin-polarised, 4 steps) on 4 vCPUs (AMD EPYC), summing to 25 s.", "Our DFT code, r²SCAN single point with band energies (4 atoms, 9×9×9 k-mesh, bands at 132 k-points): 4 s on 4 vCPUs (AMD EPYC).", "Our DFT code, r²SCAN single point with density of states (4 atoms, 13×13×13 k-mesh): 6 s on 4 vCPUs (AMD EPYC).", "Our DFT code, r²SCAN+SOC single point with density of states (4 atoms, 13×13×13 k-mesh): 5 s on 16 vCPUs (AMD EPYC).", "Together these used 5.7 vCPU-minutes."]}}